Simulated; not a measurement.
{"formula": "SrNi2Fe(PO4)3", "space_group": "Imma", "property": "magnetic ground state among collinear orders", "method": {"name": "r²SCAN+U (U = 2.4 eV on Ni and 2.5 eV on Fe)", "program": "dft", "known_error": "On oxides and halides with a U in our tests, it told rightly whether a magnet has a net moment or is an antiferromagnet in 158 of 184, missed measured ordered moments by 0.3 μB on average, and gave an order to 10 of 11 that really have none. Its competing phases and elements may have used one too. Put on one zero, their energies agreed within 0.13 meV per atom in nine of ten, but about one magnetic run in fifty ended in another state."}, "notes": ["The moments are spins alone, and a site's is that within a sphere whose radius is about 0.4 of its atom's shortest bond.", "A label such as O1 counts that element's sites, in the structure's order.", "In our tests on oxides, the gap in r²SCAN with a U missed measured ones by 0.5 eV on average, and was about as often too wide as too narrow."], "caution": "Some of these results are doubtful; see the notes after them.", "structure": {"cell": {"a": 10.401, "b": 13.163, "c": 6.519}, "sites": [["Sr", "4e", 0, 0.25, 0.4086], ["Ni", "8g", 0.25, 0.6335, 0.25], ["Fe", "4a", 0, 0, 0], ["P", "4e", 0, 0.25, 0.9135], ["P", "8g", 0.25, 0.0714, 0.25], ["O", "8h", 0, 0.1558, 0.0505], ["O", "8i", 0.118, 0.25, 0.7682], ["O", "16j", 0.1383, 0.0066, 0.7935], ["O", "16j", 0.2112, 0.1356, 0.4339]], "relaxed_in": "r²SCAN+U (U = 2.4 eV on Ni and 2.5 eV on Fe)", "starting_structure": "a calculated one from the Materials Project"}, "values": {"magnetic_order": "antiferromagnetic", "kind_of_order_is_decided_in_this_method": true, "net_moment_μB_per_formula_unit": 0.0, "site_moments_μB": {"Ni": [1.72, -1.72], "Fe": [4.03, -4.03], "O1": [0.05, -0.05], "O3": [0.05, -0.05]}, "list_of_orders": [{"order": "the ground state's order (spins opposed in all of the Ni–Ni pairs at 3.06 Å and all of the Fe–Ni pairs at 3.54 Å)", "energy_meV_per_magnetic_atom": -27}, {"order": "Fe opposed to Ni (spins opposed in none of the Ni–Ni pairs at 3.06 Å and all of the Fe–Ni pairs at 3.54 Å)", "energy_meV_per_magnetic_atom": -25}, {"order": "spins opposed in none of the Ni–Ni pairs at 3.06 Å and half of the Fe–Ni pairs at 3.54 Å", "energy_meV_per_magnetic_atom": -20}, {"order": "parallel spins", "energy_meV_per_magnetic_atom": 0}]}, "ground_state": {"method": "r²SCAN+U", "program": "dft", "energy_above_hull_meV_per_atom": 0}, "notes_on_the_results": {"notes": ["By their coarse meshes of k-points, the list's energies can be several meV off.", "Spins are opposed in all of the Ni–Ni pairs at 3.07 Å and in all of the Fe–Ni pairs at 3.54 Å. The spins form alternating (010) layers, 1.8 to 3.1 Å apart.", "This is the lowest state found from 18 collinear starts. The list's distances and energies, per Ni or Fe atom, are from rougher runs with fewer k-points, on the structure relaxed from parallel spins. With the two compared states relaxed and with the full k-points, this state lies 28 meV per Ni or Fe atom below parallel spins. The list leaves out further states, from −19.5 up."]}}